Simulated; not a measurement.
{"formula": "OsSi2", "space_group": "Cmce", "property": "Bader charges", "method": {"name": "r²SCAN, with Bader's analysis of the density", "program": "our DFT code", "known_error": "In our tests on over 100 crystals, our DFT code's and VASP's mean charges of an element differed by 0.01 e in the median, and by about 0.3 e at most, in perchlorates, where our DFT code's match a calculation with all the electrons."}, "notes": ["Sites are numbered by element in the order of the structure's list, and are given only where an element's atoms differ by 0.05 e or more.", "A Bader charge is not an oxidation state: in a salt it's usually smaller, and in an alloy it also counts how the atoms share the space.", "Our own script averages the atoms' charges, and gives any maximum of the density on a bond between two like atoms of a non-metal or metalloid to those atoms.", "The values leave out spin–orbit coupling.", "The remaining notes are on the crystal's structure and ground state.", "In an intermetallic compound, boride, carbide or silicide of a transition metal, the gap in r²SCAN can be too wide as well as too narrow."], "structure": {"cell": {"a": 10.17, "b": 8.108, "c": 8.222}, "sites": [["Os", "8d", 0.2155, 0, 0], ["Os", "8f", 0, 0.189, 0.1828], ["Si", "16g", 0.127, 0.0519, 0.7247], ["Si", "16g", 0.1279, 0.2225, 0.4423]], "relaxed_in": "r²SCAN", "starting_structure": "a calculated one from the Materials Project"}, "values": {"mean_charges_e": {"Os": -1.51, "Si": 0.76}, "charges_of_unlike_sites_e": {"Os1": -1.55, "Os2": -1.47}, "mean_basin_volumes_Å3": {"Os": 20.2, "Si": 11.1}}, "ground_state": {"method": "r²SCAN", "program": "our DFT code", "energy_above_hull_meV_per_atom": 0, "magnetic_order": "none"}, "run_times": {"this_property": ["Our DFT code, r²SCAN single point with Bader charges (24 atoms, 128 k-points): 54 s on 16 vCPUs (AMD EPYC)."]}}